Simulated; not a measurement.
{"formula": "BaNd2ZnS5", "space_group": "I4/mcm", "property": "elastic stiffness", "method": {"name": "r²SCAN, from the stresses under strains of about 1% with the atoms relaxed, at 0 K", "program": "our DFT code", "known_error": "In our tests of r²SCAN on semiconductors and insulators without moments, the bulk modulus was typically 6% from the measured one (167 crystals), and the shear modulus 4%, mostly too high (57)."}, "notes": ["The constants are the independent ones, in Voigt's notation, with x along a and y in the plane of a and b.", "The first three moduli are a polycrystal's, as Hill's means of Reuss's and Voigt's bounds, and they give the sound speeds and the Debye temperature. The hydrostatic bulk modulus is a single crystal's, in the limit of zero pressure. The minimum conductivity is Cahill's estimate of what vibrations alone would carry in the same solid fully disordered, at high temperature, and isn't the crystal's.", "An elastically stable crystal can still have unstable vibrations.", "With 4f held in the core, any softening from those electrons' order or their response to a strain is left out. In our tests on 19 such crystals of trivalent lanthanides, eight of them elements, the bulk modulus was typically 4% from the measured one.", "The remaining notes are on the crystal's structure and ground state.", "Nd is calculated as trivalent, with its 4f electrons held in the core, so their moment and levels are left out. Its PAW file is pslibrary's, regenerated with an added f projector that was set by agreement with VASP.", "The gap in r²SCAN is typically 20 to 30% too narrow, by our tests."], "values": {"bulk_modulus_GPa": 67.2, "shear_modulus_GPa": 37.1, "young_modulus_GPa": 94.1, "poisson_ratio": 0.27, "elastically_stable": true, "elastic_constants_GPa": {"C11": 108, "C12": 48.8, "C13": 41.6, "C33": 125, "C44": 37.7, "C66": 41.8}, "density_g_per_cm3": 5.09, "hydrostatic_bulk_modulus_GPa": 67.2, "bulk_modulus_bounds_GPa": [67.2, 67.3], "shear_modulus_bounds_GPa": [36.9, 37.4], "universal_anisotropy_index": 0.08, "bulk_over_shear_modulus": 1.81, "young_moduli_along_x_y_z_GPa": [81.4, 81.4, 103], "linear_compressibilities_along_x_y_z_per_TPa": [5.16, 5.16, 4.56], "longitudinal_sound_speed_km_per_s": 4.79, "transverse_sound_speed_km_per_s": 2.7, "mean_sound_speed_km_per_s": 3.0, "debye_temperature_K": 312, "minimum_lattice_thermal_conductivity_W_per_m_K": 0.69}, "structure": {"cell": {"a": 7.895, "c": 13.629}, "sites": [["Ba", "4a", 0, 0, 0.25], ["Nd", "8h", 0.1621, 0.6621, 0], ["Zn", "4b", 0, 0.5, 0.25], ["S", "4c", 0, 0, 0], ["S", "16l", 0.1488, 0.6488, 0.3655]], "relaxed_in": "r²SCAN", "starting_structure": "a measured one from the Crystallography Open Database"}, "ground_state": {"method": "r²SCAN", "program": "our DFT code", "energy_above_hull_meV_per_atom": 14, "magnetic_order_without_4f_moments": "none"}, "run_times": {"this_property": ["Our DFT code, r²SCAN relaxation in a fixed cell for the elastic constants, 5 runs (18 atoms, 75 k-points): from 9 s (1 step) to 36 s (5 steps) on 16 vCPUs (AMD EPYC), summing to 1.8 min."]}}